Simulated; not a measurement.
{"formula": "Mg4CdS5", "space_group": "I-4m2", "property": "point defect", "of": {"defect": "Li on Cd's site"}, "method": {"name": "DD-RSH-CAM supercell at one k-point, with the atoms held where r²SCAN left them after a search in PBEsol, and corrected for its size", "program": "VASP 6.6.1, with our DFT code for the band gap and the permittivities, and pydefect 0.10.1 for the correction", "known_error": "Four deep acceptors' levels were 0.4 to 1.2 eV deeper than measured."}, "notes": ["Charges from +3 to −1 were calculated, in a supercell of 90 atoms whose images lie 12.1 Å apart. There, at one mean-value k-point, away from Γ, VASP relaxed 17 defect structures with PBEsol, and then, with r²SCAN, the best at each charge that the defect held. A relaxation stops, often at its first step in the second functional, once it is predicted to gain under 4 meV more in the first or 8 meV in the second, and that gain is counted. One that runs out of steps may have up to 50 meV left. The size correction (after Kumagai and Oba) uses a static permittivity of 6.7 to 6.8 by axis.", "VASP then ran DD-RSH-CAM on four of the defect's structures and on the perfect cell, with the atoms held. Those are the states that were stable in r²SCAN or might become so, and the hybrid hasn't tested any other charge. The valence-band top is the perfect cell's highest level, moved by r²SCAN's step from its k-point to the true top, and the gap of 4.7 eV is DD-RSH-CAM's by our DFT code. DD-RSH-CAM's share of exact exchange falls from 100% at short range to 25% at long range, which is the inverse of the crystal's electronic permittivity, and is half way between at 0.4 Å.", "This Li has no valence electron left to give once the defect's charge is −1, so at +1 the further holes are on the host's atoms. Only the nearest neighbours are listed, so longer bonds may be left out.", "The remaining notes are on the crystal's structure and ground state.", "The gap in r²SCAN is typically 20 to 30% too narrow, by our tests."], "caution": "Some of these results are doubtful; see the notes after them.", "values": {"host_band_gap_eV": 4.72, "stable_charges": [1, -1], "transition_levels": [{"charges": "+1/-1", "above_valence_band_eV": 1.44, "below_conduction_band_eV": 3.29}]}, "structure": {"cell": {"a": 4.037, "c": 28.479}, "sites": [["Mg", "4e", 0, 0, 0.2009], ["Mg", "4e", 0, 0, 0.3974], ["Cd", "2a", 0, 0, 0], ["S", "2c", 0, 0.5, 0.25], ["S", "4f", 0, 0.5, 0.054], ["S", "4f", 0, 0.5, 0.6518]], "relaxed_in": "r²SCAN", "starting_structure": "a calculated one, made by putting other elements into a structure from the Materials Project or the Crystallography Open Database and relaxing it with the learned potential PET-OMat"}, "ground_state": {"method": "r²SCAN", "program": "our DFT code", "energy_above_hull_meV_per_atom": 27, "magnetic_order": "none"}, "notes_on_the_results": {"notes": ["As the Fermi level rises through the gap, the defect's charge goes from +1 to −1. (+1/−1) lies 1.44 eV above the valence-band top and 3.29 eV below the conduction-band bottom. It takes more than one electron at once (negative U), and there the charge 0 lies 0.26 eV higher.", "Counting from the valence-band top, the study from r²SCAN's energies, in HSE06's gap of 3.7 eV, has (+1/0) unsettled at 0.30 eV; (0/−1) at 1.03 eV. That puts (0/−1) 2.71 eV below HSE06's conduction-band bottom. That study's energy at a charge of 0 isn't plain r²SCAN's, whose self-interaction tends to spread a carrier. The trapped hole's energy is taken from its orbital, as calculated in the same structure without that carrier.", "At a charge of −1, it has 4 S at 2.46 Å, where Cd had 4 S at 2.54 Å. At a charge of +1, it has 4 S at 2.31 to 2.47 Å, where Cd had 4 S at 2.54 Å, and lies 0.4 Å off the site, and 2 S atoms have moved 1.0 Å off their sites, and two S have formed a bond of 2.13 Å.", "With self-interaction taken out, the study in r²SCAN traps a hole 1.03 eV from the valence-band top, at a charge of 0. Methods can differ by half an eV or more on such a carrier, even on one structure.", "The remaining notes are on the crystal's structure and ground state.", "Another structure of this formula, one from Alexandria in space group P3m1, lies 6 meV per atom below the crystal."]}, "run_times": {"this_property": ["Our DFT code, r²SCAN DFPT permittivity and Born charges with their ground state (10 atoms, 49 k-points, further k-points of its own for the field's response): 43 s on 4 vCPUs (AMD EPYC).", "Our DFT code, RPA@r²SCAN dielectric matrix at one q-point with its ground state (10 atoms, 9 k-points, 968 empty bands, 150 eV screening cutoff): 48 s on 16 vCPUs (AMD EPYC).", "Our DFT code, DD-RSH-CAM single point (10 atoms, 25 k-points): 28 s on 16 vCPUs (AMD EPYC).", "Our DFT code, r²SCAN single point (10 atoms, 49 k-points): 7 s on 4 vCPUs (AMD EPYC).", "Our DFT code, HSE06 single point (10 atoms, 25 k-points): 17 s on 16 vCPUs (AMD EPYC).", "Our DFT code, r²SCAN single point with band energies (10 atoms, 81 k-points, bands at 4 k-points): 8 s on 4 vCPUs (AMD EPYC).", "Our DFT code, r²SCAN DFPT Γ-point phonons, permittivity and Born charges with their ground state (10 atoms, 49 k-points, further k-points of its own for the field's response): 24 s on 16 vCPUs (AMD EPYC).", "pydefect, finite-size charge corrections, 27 runs: 2 to 4 s each on 4 vCPUs (AMD EPYC), summing to 74 s.", "Its runs, timed or not, include those on the perfect crystal, and the semilocal search for the defect's structures."]}}